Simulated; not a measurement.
{"formula": "CsCdNpSe3", "space_group": "Cmcm", "property": "relaxed structure and formation energy", "method": {"name": "r²SCAN+rVV10", "program": "dft", "known_error": "On compounds of Pa to Cm in our tests, with or without rVV10, it missed over 50 measured formation enthalpies by 0.07 to 0.08 eV per atom and 147 volumes by 2.2% on average."}, "notes": ["A learned potential took the relaxation's first steps, and DFT finished it. No distortion of lower symmetry was looked for, except any that an order of spins or orbitals brings, so the crystal may be unstable against one.", "The values with spin–orbit coupling rest on a further run, with no atom moved and the spins started along c. All the others leave it out. With Pa to Cm we haven't tested the coupling's effect on the formation energy against measurement, and it can differ much between functionals and between programs.", "The hull is built from a list of measured and predicted phases of these elements, in the same method. Most of those were relaxed by a learned potential and then loosely by DFT, which in a few left the potential's cell as it was.", "In our tests the cohesive energies of Th to Cm missed by up to 1 eV per atom.", "A label such as Se1 counts that element's sites, in the structure's order.", "The formation energy is relative to bcc Cs, hcp Cd, α-Np and trigonal Se.", "Our list of phases has no other structure of this formula, so none was compared.", "A partly filled 5f shell has several states in r²SCAN, and a calculation can end in one that is up to 0.1 eV per atom above the lowest, with another gap and another ranking of the magnetic orders.", "The moments on neptunium are the spins alone, without the orbital moment, which opposes the spin and is usually as large or larger. The real moments on neptunium, and their order, may be quite different, or they may vanish.", "Neptunium has no stable isotope, so this crystal is radioactive.", "With spin–orbit coupling a gap in r²SCAN+rVV10 is usually too narrow, so it needn't be nearer the real one than the gap without.", "r²SCAN+rVV10 can choose the wrong magnetic order, or give one to a crystal that really has none."], "caution": "Some of these results are doubtful; see the notes after them.", "structure": {"cell": {"a": 4.356, "b": 15.743, "c": 11.317}, "sites": [["Cs", "4c", 0, 0.2575, 0.25], ["Cd", "4c", 0, 0.5417, 0.25], ["Np", "4a", 0, 0, 0], ["Se", "4c", 0, 0.9397, 0.25], ["Se", "8f", 0, 0.3769, 0.55]], "relaxed_in": "r²SCAN+rVV10", "before_relaxation": {"source": "a calculated one from the Alexandria database", "space_group": "Cmcm", "cell": {"a": 4.377, "b": 16.279, "c": 11.282}, "sites": [["Cs", "4c", 0, 0.2564, 0.25], ["Cd", "4c", 0, 0.5381, 0.25], ["Np", "4a", 0, 0, 0], ["Se", "4c", 0, 0.939, 0.25], ["Se", "8f", 0, 0.382, 0.5474]]}}, "values": {"formation_energy_eV_per_atom": -1.461, "energy_above_hull_meV_per_atom": 0, "cohesive_energy_eV_per_atom": 3.98, "band_gap_eV": 1.08, "gap_is_direct": true, "least_direct_gap_eV": 1.08, "density_g_per_cm3": 6.16, "volume_Å3_per_atom": 32.33, "magnetic_order": "ferromagnetic", "kind_of_order_is_decided_in_this_method": false, "net_moment_μB_per_formula_unit": 4.0, "formation_energy_with_spin_orbit_eV_per_atom": -1.423, "band_gap_with_spin_orbit_eV": 0.9, "dimensions_of_bonding": 3, "is_polar": false, "nearest_neighbours_Å": {"Cd–Se": 2.6, "Np–Se": 2.97, "Cs–Se": 3.6}, "neighbours": {"Cs": "8 Se (2 at 3.60, 4 at 3.79 and 2 at 3.88 Å)", "Cd": "4 Se (2 at 2.60 and 2 at 2.71 Å) [CdSe₄ tetrahedron, angles 107 to 121°]", "Np": "6 Se (4 at 2.97 and 2 at 2.98 Å) [NpSe₆ octahedron, angles 86 to 94°]", "Se1": "2 Cd at 2.71 Å (107° apart), 2 Np at 2.98 Å and 2 Cs at 3.60 Å", "Se2": "1 Cd at 2.60 Å, 2 Np at 2.97 Å and 3 Cs (2 at 3.79 and 1 at 3.88 Å)"}, "shortest_distances_of_other_pairs_Å": {"Cd–Np": 3.63}, "lowest_mixture_of_other_formulas": [{"formula": "Cs2Cd3Se4", "space_group": "Ibam", "share_of_atoms": 0.5, "formation_energy_eV_per_atom": -1.053, "structure_is_by_analogy": true}, {"formula": "Np2Se3", "space_group": "Pnma", "share_of_atoms": 0.278, "formation_energy_eV_per_atom": -1.866, "structure_is_by_analogy": true}, {"formula": "CsNpSe2", "space_group": "P6_3/mmc", "share_of_atoms": 0.222, "formation_energy_eV_per_atom": -1.803, "structure_is_from": "Alexandria"}], "energy_above_that_mixture_meV_per_atom": -15}, "notes_on_the_results": {"notes": ["Through its 4 Se, Cd shares edges with 4 Np, and corners with 2 Cd (Cd–Se–Cd 107°). Through its 6 Se, Np shares edges with 4 Cd and 2 Np, and corners with 2 Np (Np–Se–Np 143°). That count leaves out Cs.", "The relaxed crystal is itself among the listed phases, one from Alexandria.", "The magnetic order is undecided, since the lowest states are too close to rank with confidence.", "The band gap is direct, at Γ. Both edges of the gap belong to the majority spin. r²SCAN puts the filled 5f levels of neptunium too high and the empty ones too low, so the real gap may be much wider than r²SCAN's."]}, "run_times": {"relaxation_and_ground_state": ["The learned potential PET-OMat, first guess at the structure, which DFT may not use (12 atoms): 7 s on 4 vCPUs (AMD EPYC).", "r²SCAN+rVV10 single point, 8 runs (spin-polarised): from 82 s (12 atoms, 48 k-points, light settings) to 3.0 min (24 atoms, 12 k-points, light settings) on 4 vCPUs (Intel Xeon), summing to 16 min.", "r²SCAN+rVV10 single point, 8 runs (spin-polarised): from 33 s (24 atoms, 12 k-points, light settings) to 3.2 min (48 atoms, 12 k-points, light settings) on 16 vCPUs, summing to 14 min.", "r²SCAN+rVV10 relaxation (12 atoms, 81 k-points, spin-polarised, 8 steps): 5.8 min on 16 vCPUs (Intel Xeon).", "r²SCAN+rVV10 single point with band energies, 2 runs (12 atoms, 120 k-points, spin-polarised): 36 s (bands at 8 k-points) and 2.7 min (bands at 49 k-points) on 16 vCPUs.", "r²SCAN+rVV10 single point with band energies (12 atoms, 20 k-points, bands at 11 k-points, spin-polarised): 2.7 min on 4 vCPUs (Intel Xeon).", "r²SCAN+rVV10+SOC single point with band energies, 2 runs (12 atoms, 20 k-points): 4.7 min (bands at 11 k-points) and 12 min (with a search for the band edges over many further k-points) on 16 vCPUs (Intel Xeon).", "Together these used 12 vCPU-hours."]}}